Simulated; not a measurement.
{"property": "formation energy and charge levels of a defect in a 2D semiconductor or insulator", "host": "monolayer WSe₂ (2H) under 2% biaxial tension", "formula": "WSe2", "defect": "P on a site of Se", "symbol": "P_Se", "series": ["Atoms on a site of Se, in monolayer WSe₂ under 2% biaxial tension, with what is put in changing", "P_Se in monolayer WSe₂, with the biaxial strain changing"], "method": "Plane-wave PAW DFT in our DFT code, on a free-standing monolayer that repeats only in its plane, with no symmetry and no vibrations. r²SCAN+rVV10 made 62 rough relaxations in a cell of 48 sites at one k-point, from different sites, remade bonds, random moves and net spins, and from the lowest neutral shapes among 120 relaxations in the learned potential PET-MAD and in another. r²SCAN+rVV10 relaxed the lowest few at each charge in the main cell of 108 sites at Γ, and HSE06, which has no dispersion here, relaxed the lowest few of those, and each charge's shape at the next. r²SCAN+rVV10 also tried HSE06's lowest. rev-vdW-DF2 relaxed only r²SCAN+rVV10's lowest, or failing that HSE06's. Each of these three functionals has its own lattice, which is strained and held. Forces were brought under 0.025 eV/Å. The charges from −2 to +2 were tried. The screened hybrid is a single point on HSE06's structure. It is r²SCAN with a share of exact exchange that follows the sheet's calculated screening, from 6% at short range to 100% at long range. Spin–orbit coupling is only in the values that name it, which are single points with any moment along the normal. Each listed charge's lowest state in the main cell was tested by our DFT code's search for lower electronic states. A charged cell is corrected to a lone defect by our own form of the dielectric-slab correction (after Komsa and others, Phys. Rev. X 4, 031044), with r²SCAN+rVV10's static polarisabilities and the far atoms' potentials.", "lab_check_and_known_error": "This kind missed its lab check for levels, sites and ionisation energies, and passed it for the type of doping. The levels were measured by tunnelling in Mo and W dichalcogenides on substrates, while these sheets are free, and are themselves uncertain by 0.1 to 0.35 eV. With spin–orbit shifts added, HSE06's one-electron levels missed 21 measured depths by 0.30 eV on average (14% of the gap, against a mark of 10%), mostly by being shallower, and ordered 87% of clearly different pairs rightly. Its charge transition levels missed 12 by 0.29 eV (15%), the screened hybrid's by 0.27 (14%), and both ordered only 55% rightly. HSE06 had the measured type of doping in 24 of 26 cases, and the site, shape or spin in 10 of 14, some of them measured on thicker crystals, and two hosts' ionisation energies missed by 3% on average. Before doubtful measurements were set aside those were 25 of 29, 10 of 15 and, for three hosts, 6%. No formation energy was checked against a measurement. In r²SCAN+rVV10, and mostly in Mo and W dichalcogenides, a cell about twice as large moved formation energies and levels by 0.02 eV on average (under 1% of the mean energy or gap), though a shallow carrier's can move by 0.2. In that functional VASP repeated 49 formation energies to 0.02 eV on average (0.7% of their mean size), and 99 levels to under 0.01 eV (0.3% of the gap). In 59 cases from across this kind, a search with three times the starts found an HSE06 state that was over 0.1 eV lower (4% of a typical gap) at 10 of 195 charges, by up to 0.85 eV, though at none in a Mo or W dichalcogenide.", "definitions": "A defect counts as named while its guests stay near their sites and no other atom leaves its own by most of a bond. Other defects of the same atoms, such as swaps, weren't searched in full. Charge transition levels are thermodynamic, between the lowest shapes and spins found at each charge, and include the weakly screened energy of charging a sheet in vacuum. Of the band gaps, only the screened hybrid's and G₀W₀'s have that energy too, so a level just beyond another method's edge (a negative depth) can be inside a free sheet's gap. The screened hybrid's depths can be a few tenths of an eV too large, as its gap is mostly wider than G₀W₀'s and lacks spin–orbit coupling. A substrate or a dielectric would narrow the gap, and make donors and acceptors shallower. A carrier spreads over the cell if its mean weight on the outer half of the atoms is over 60% of that on all. A charge that is only such a carrier isn't counted, and a method that doesn't hold a charge has no value for its levels. A defect that is positive at mid-gap acts as a donor, and one that is negative as an acceptor, while a neutral one may still be a deep trap. There two charges are given where a level lies within 0.1 eV, and a neutral defect's spread carrier counts as given up. The screening length is 2π times the in-plane polarisability. One-electron levels are Kohn–Sham eigenvalues above that method's valence band, aligned by the far atoms with no charge correction. They're among the ten bands on either side of the last filled one, less those that spread over the cell. Without spin or spin–orbit coupling each holds two electrons. HSE06's solid reservoirs have r²SCAN+rVV10's cells, which are scaled to its own minimum unless they hold layers, chains or molecules. In a limit that is rich in one of the host's elements, the monolayer sets the other's, and no further compound is considered. A method in which the monolayer is unstable against its elements has no such limits. Heights count from the bent sheet, and nearest atoms are in Å from the defect's middle, with z along the normal. Moments are Hirshfeld's. A small v is a vacancy.", "notes": ["At the charge +2, r²SCAN+rVV10 didn't hold a further hole at the defect.", "At the charge -2, r²SCAN+rVV10 didn't hold a further electron at the defect."], "host_values": {"lattice_constants_Å": {"HSE06": [3.353], "r²SCAN+rVV10": [3.365], "rev-vdW-DF2": [3.37]}, "bonds_in_HSE06_Å": {"W–Se": [2.54]}, "band_gap_eV": {"HSE06": 1.79, "screened hybrid": 2.29, "r²SCAN+rVV10": 1.46, "rev-vdW-DF2": 1.37, "r²SCAN+rVV10 with spin–orbit coupling": 1.17}, "valence_band_from_the_vacuum_eV": {"HSE06": -5.56, "screened hybrid": -5.84, "r²SCAN+rVV10": -5.44, "rev-vdW-DF2": -5.41, "r²SCAN+rVV10 with spin–orbit coupling": -5.17}, "static_screening_length_in_r²SCAN+rVV10_Å": 45.5, "formation_energy_eV_per_formula_unit": {"HSE06": -1.91, "r²SCAN+rVV10": -1.59, "rev-vdW-DF2": -1.45}}, "formation_energy_when_neutral_eV": {"from black P and solid Se (P3_121)": {"HSE06": 1.51, "r²SCAN+rVV10": 1.44, "rev-vdW-DF2": 1.34}, "on the two limits": "They are lower bounds, since a guest's own compounds with the host's elements may form first, which can raise them by several eV.", "W-rich, with P from black P": {"HSE06": 0.56, "r²SCAN+rVV10": 0.64, "rev-vdW-DF2": 0.62}, "Se-rich, with P from black P": {"HSE06": 1.51, "r²SCAN+rVV10": 1.44, "rev-vdW-DF2": 1.34}}, "charge_with_the_Fermi_level_at_mid_gap": {"HSE06": "-1", "screened hybrid": "-1", "r²SCAN+rVV10": "-1", "rev-vdW-DF2": "-1"}, "charges_stable_within_the_gap": {"HSE06": [0, -1], "screened hybrid": [0, -1]}, "charge_transition_levels": [{"transition": "(+1/0)", "caution": "Some of these results are doubtful; see the notes after them.", "from_the_vacuum_eV": {"HSE06": -5.9, "screened hybrid": -5.89, "r²SCAN+rVV10": -5.78, "rev-vdW-DF2": -5.76}, "above_the_valence_band_eV": {"HSE06": -0.34, "screened hybrid": -0.05, "r²SCAN+rVV10": -0.34, "rev-vdW-DF2": -0.36}, "below_the_conduction_band_eV": {"HSE06": 2.13, "screened hybrid": 2.33, "r²SCAN+rVV10": 1.79, "rev-vdW-DF2": 1.73}, "notes_on_the_results": {"caution": ["At the charge +1 the carrier is lower when spread over the cell in HSE06 and r²SCAN+rVV10, where a higher state that holds it is counted."]}}, {"transition": "(0/-1)", "from_the_vacuum_eV": {"HSE06": -4.88, "screened hybrid": -4.88, "r²SCAN+rVV10": -4.85, "rev-vdW-DF2": -4.9, "r²SCAN+rVV10 with spin–orbit coupling": -4.83}, "above_the_valence_band_eV": {"HSE06": 0.68, "screened hybrid": 0.97, "r²SCAN+rVV10": 0.59, "rev-vdW-DF2": 0.51, "r²SCAN+rVV10 with spin–orbit coupling": 0.34}, "below_the_conduction_band_eV": {"HSE06": 1.11, "screened hybrid": 1.32, "r²SCAN+rVV10": 0.87, "rev-vdW-DF2": 0.86, "r²SCAN+rVV10 with spin–orbit coupling": 0.83}}], "agreement_of_the_methods": "HSE06, r²SCAN+rVV10 and rev-vdW-DF2 agree on the sign of the formation energy from the elements, and span 0.17 eV, or 11% of the largest. HSE06, screened hybrid, r²SCAN+rVV10 and rev-vdW-DF2 agree on its charge at mid-gap. From the vacuum, the 4 functionals' (+1/0) levels span 0.14 eV, or 8% of HSE06's gap. From the vacuum, the 4 functionals' (0/-1) levels span 0.05 eV, or 3% of HSE06's gap.", "states": [{"charge": 1, "method": "HSE06", "net_spin_μB": 0, "structure": "One P lies 0.38 Å inwards from a site of Se, with 3 W at 2.34 Å.", "Bader_charges_e": ["P -0.55"], "one_electron_levels_in_the_gap_eV": {"HSE06": ["0.31: empty, 47% on W, 27% on Se, 26% on P"]}, "charge_correction_eV": 0.72, "nearest_atoms": ["P 0.00 0.00 1.25", "W 0.00 -1.97 0.00", "W -1.71 0.99 0.00", "W 1.71 0.99 0.00", "Se 0.00 0.00 -1.67", "Se -1.68 2.93 1.63", "Se 1.70 -2.92 1.63", "Se 3.38 -0.01 1.63", "Se 1.68 2.93 1.63", "Se -3.38 -0.01 1.63", "Se -1.70 -2.92 1.63"]}, {"charge": 0, "method": "HSE06", "net_spin_μB": 1, "structure": "One P lies 0.25 Å inwards from a site of Se, with 3 W at 2.39 Å.", "largest_moments_μB": ["P 0.39", "W 0.09", "W 0.09", "W 0.09"], "Bader_charges_e": ["P -0.58"], "one_electron_levels_in_the_gap_eV": {"HSE06": ["0.67: down, empty, 42% on W, 33% on P, 25% on Se"], "r²SCAN+rVV10 with spin–orbit coupling": ["0.09: empty"]}, "nearest_atoms": ["P 0.00 0.00 1.37", "W 0.00 -1.94 -0.02", "W 1.68 0.97 -0.02", "W -1.68 0.97 -0.02", "Se 0.00 0.00 -1.69", "Se -1.67 2.91 1.63", "Se 1.68 -2.90 1.63", "Se -3.35 -0.01 1.63", "Se 3.35 -0.01 1.63", "Se 1.67 2.91 1.63", "Se -1.68 -2.90 1.63"]}, {"charge": -1, "method": "HSE06", "net_spin_μB": 0, "structure": "One P lies 0.10 Å inwards from a site of Se, with 3 W at 2.45 Å.", "Bader_charges_e": ["P -0.64"], "one_electron_levels_in_the_gap_eV": {"HSE06": ["0.10: filled, 53% on W, 26% on Se, 21% on P"], "r²SCAN+rVV10 with spin–orbit coupling": []}, "charge_correction_eV": 0.74, "nearest_atoms": ["P 0.00 0.00 1.52", "W 0.00 -1.89 -0.04", "W 1.64 0.95 -0.04", "W -1.64 0.95 -0.04", "Se 0.00 0.00 -1.73", "Se -3.32 0.00 1.61", "Se -1.66 2.87 1.61", "Se 1.66 -2.87 1.61", "Se 1.66 2.87 1.61", "Se 3.32 0.00 1.61", "Se -1.66 -2.87 1.61"]}], "run_times": ["r²SCAN+rVV10 single point in our DFT code (48 atoms): 22 s on 4 vCPUs (AMD EPYC).", "r²SCAN+rVV10 rough relaxations of the search, up to eight in turn, in our DFT code, 16 runs (48 atoms): 28 to 1,396 s each on 4 vCPUs (AMD EPYC 9755).", "relaxations with a learned potential, and not DFT (48 atoms): 2 s on one shared H100.", "relaxations with the learned potential PET-MAD, and not DFT (48 atoms): 54 s on 16 vCPUs (Intel Xeon).", "r²SCAN+rVV10 single point in our DFT code, 5 runs (108 atoms): 34 to 153 s each on 16 vCPUs (AMD EPYC, AMD EPYC 9755, Intel Xeon 6975P-C).", "r²SCAN+rVV10 relaxation in our DFT code, 7 runs (108 atoms): 97 to 537 s each on 16 vCPUs (AMD EPYC 9755, Intel Xeon 6975P-C).", "HSE06 single point in our DFT code (108 atoms): 14 s on one H200.", "HSE06 relaxation in our DFT code, 6 runs (108 atoms): 12 to 21 s each on one H100.", "HSE06 search for a lower electronic state in our DFT code, 3 runs (108 atoms): 39 to 65 s each on one H100.", "r²SCAN+rVV10 search for a lower electronic state in our DFT code, 3 runs (108 atoms): 376 to 898 s each on 16 vCPUs (AMD EPYC 9755, Intel Xeon 6975P-C).", "screened hybrid single point in our DFT code (108 atoms): 32 s on one H200.", "screened hybrid single point with a search for a lower electronic state in our DFT code, 3 runs (108 atoms): 43 to 94 s each on one H100.", "rev-vdW-DF2 single point in our DFT code (108 atoms): 33 s on 16 vCPUs (AMD EPYC).", "rev-vdW-DF2 relaxation with a search for a lower electronic state in our DFT code, 3 runs (108 atoms): 73 to 222 s each on 16 vCPUs (AMD EPYC 9755, Intel Xeon 6975P-C).", "r²SCAN+rVV10 spin–orbit single point in our DFT code (108 atoms): 16 s on one H200.", "r²SCAN+rVV10 spin–orbit single point with a search for a lower electronic state in our DFT code, 3 runs (108 atoms): 24 to 39 s each on one H100."]}